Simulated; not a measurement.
{"series": "Responses to fields and strains: ZnO with n Cd on cation sites, in a cell of 48 formula units, as a film at +2% strain", "what_changes": "the number n", "about": "These values are gathered from the members' own records, and the series may have further members that aren't given here. A pair of members is compared in the methods that have both. The methods disagree on it if two put it in opposite orders, each by more than any stated margin, and it's otherwise too close to tell if one is within that margin. Signs are counted likewise. A percentage is null where the mean size is within the margin. Agreement between methods doesn't show that they're right.", "quantities": [{"quantity": "the wurtzite phase's static permittivity along c", "methods_and_checks": ["DFT, for one domain at 0 K, from structures that the learned potential PET-MAD proposed. Each functional has its own relaxations. Against measurements, the static permittivity of stress-free cells in r²SCAN+rVV10 had errors of +12 to +18% (2 values) in ZnO and its alloys."], "members": [{"member": "n = 0 (Zn48O48)", "r²SCAN+rVV10": 10.07, "r²SCAN": 10.16, "PBEsol": 11.36, "LDA": 10.59}, {"member": "n = 4 (Zn44Cd4O48)", "note": "Its own record lists a doubt. In PBEsol the wurtzite phase's gap is under 0.6 eV, where a functional's error in the gap can weigh heavily on the responses.", "r²SCAN+rVV10": 10.44, "r²SCAN": 10.54, "PBEsol": 11.89, "LDA": 11.1}, {"member": "n = 12 (Zn36Cd12O48)", "note": "Its own record lists a doubt. In PBEsol and LDA the wurtzite phase's gap is under 0.6 eV, where a functional's error in the gap can weigh heavily on the responses.", "r²SCAN+rVV10": 11.21, "r²SCAN": 11.29, "PBEsol": 13.06, "LDA": 12.21}], "agreement": {"margin": 0.05, "all methods": {"on_each_member's_sign": {"agree": 3, "disagree": 0}, "on_each_pair's_order": {"agree": 3, "disagree": 0}}, "r²SCAN against r²SCAN+rVV10": {"on_each_member's_sign": {"agree": 3, "disagree": 0}, "on_each_pair's_order": {"agree": 3, "disagree": 0}, "mean_difference": 0.09, "mean_absolute_difference_as_percent_of_the_mean_size": 0.9, "mean_absolute_difference_in_changes_between_members_as_percent_of_their_mean_size": 1.8}, "PBEsol against r²SCAN+rVV10": {"on_each_member's_sign": {"agree": 3, "disagree": 0}, "on_each_pair's_order": {"agree": 3, "disagree": 0}, "mean_difference": 1.53, "mean_absolute_difference_as_percent_of_the_mean_size": 14.5, "mean_absolute_difference_in_changes_between_members_as_percent_of_their_mean_size": 49.1}, "LDA against r²SCAN+rVV10": {"on_each_member's_sign": {"agree": 3, "disagree": 0}, "on_each_pair's_order": {"agree": 3, "disagree": 0}, "mean_difference": 0.727, "mean_absolute_difference_as_percent_of_the_mean_size": 6.9, "mean_absolute_difference_in_changes_between_members_as_percent_of_their_mean_size": 42.1}}}, {"quantity": "the wurtzite phase's e33, in C/m²", "methods_and_checks": ["DFT, for one domain at 0 K, from structures that the learned potential PET-MAD proposed. Each functional has its own relaxations. Against measurements, the constants e of stress-free cells in r²SCAN+rVV10 had errors of +9 to +43% (3 values) in ZnO and its alloys."], "members": [{"member": "n = 0 (Zn48O48)", "r²SCAN+rVV10": 1.63, "r²SCAN": 1.57, "PBEsol": 1.53, "LDA": 1.6}, {"member": "n = 4 (Zn44Cd4O48)", "note": "Its own record lists a doubt. In PBEsol the wurtzite phase's gap is under 0.6 eV, where a functional's error in the gap can weigh heavily on the responses.", "r²SCAN+rVV10": 1.69, "r²SCAN": 1.62, "PBEsol": 1.58, "LDA": 1.65}, {"member": "n = 12 (Zn36Cd12O48)", "note": "Its own record lists a doubt. In PBEsol and LDA the wurtzite phase's gap is under 0.6 eV, where a functional's error in the gap can weigh heavily on the responses.", "r²SCAN+rVV10": 1.8, "r²SCAN": 1.73, "PBEsol": 1.68, "LDA": 1.76}], "agreement": {"margin": 0.015, "all methods": {"on_each_member's_sign": {"agree": 3, "disagree": 0}, "on_each_pair's_order": {"agree": 3, "disagree": 0}}, "r²SCAN against r²SCAN+rVV10": {"on_each_member's_sign": {"agree": 3, "disagree": 0}, "on_each_pair's_order": {"agree": 3, "disagree": 0}, "mean_difference": -0.0667, "mean_absolute_difference_as_percent_of_the_mean_size": 3.9, "mean_absolute_difference_in_changes_between_members_as_percent_of_their_mean_size": 5.9}, "PBEsol against r²SCAN+rVV10": {"on_each_member's_sign": {"agree": 3, "disagree": 0}, "on_each_pair's_order": {"agree": 3, "disagree": 0}, "mean_difference": -0.11, "mean_absolute_difference_as_percent_of_the_mean_size": 6.4, "mean_absolute_difference_in_changes_between_members_as_percent_of_their_mean_size": 11.8}, "LDA against r²SCAN+rVV10": {"on_each_member's_sign": {"agree": 3, "disagree": 0}, "on_each_pair's_order": {"agree": 3, "disagree": 0}, "mean_difference": -0.0367, "mean_absolute_difference_as_percent_of_the_mean_size": 2.1, "mean_absolute_difference_in_changes_between_members_as_percent_of_their_mean_size": 5.9}}}, {"quantity": "the wurtzite phase's d33 with its plane clamped, in pm/V", "methods_and_checks": ["DFT, for one domain at 0 K, from structures that the learned potential PET-MAD proposed. Each functional has its own relaxations. Against measurements, the constants d of stress-free cells in r²SCAN+rVV10 had errors of +71 to +122% (2 values) in ZnO and its alloys."], "members": [{"member": "n = 0 (Zn48O48)", "r²SCAN+rVV10": 9.01, "r²SCAN": 8.68, "PBEsol": 8.55, "LDA": 8.14}, {"member": "n = 4 (Zn44Cd4O48)", "note": "Its own record lists a doubt. In PBEsol the wurtzite phase's gap is under 0.6 eV, where a functional's error in the gap can weigh heavily on the responses.", "r²SCAN+rVV10": 10.04, "r²SCAN": 9.59, "PBEsol": 9.42, "LDA": 8.98}, {"member": "n = 12 (Zn36Cd12O48)", "note": "Its own record lists a doubt. In PBEsol and LDA the wurtzite phase's gap is under 0.6 eV, where a functional's error in the gap can weigh heavily on the responses.", "r²SCAN+rVV10": 12.3, "r²SCAN": 11.72, "PBEsol": 11.4, "LDA": 10.88}], "agreement": {"margin": 0.05, "all methods": {"on_each_member's_sign": {"agree": 3, "disagree": 0}, "on_each_pair's_order": {"agree": 3, "disagree": 0}}, "r²SCAN against r²SCAN+rVV10": {"on_each_member's_sign": {"agree": 3, "disagree": 0}, "on_each_pair's_order": {"agree": 3, "disagree": 0}, "mean_difference": -0.453, "mean_absolute_difference_as_percent_of_the_mean_size": 4.3, "mean_absolute_difference_in_changes_between_members_as_percent_of_their_mean_size": 7.6}, "PBEsol against r²SCAN+rVV10": {"on_each_member's_sign": {"agree": 3, "disagree": 0}, "on_each_pair's_order": {"agree": 3, "disagree": 0}, "mean_difference": -0.66, "mean_absolute_difference_as_percent_of_the_mean_size": 6.3, "mean_absolute_difference_in_changes_between_members_as_percent_of_their_mean_size": 13.4}, "LDA against r²SCAN+rVV10": {"on_each_member's_sign": {"agree": 3, "disagree": 0}, "on_each_pair's_order": {"agree": 3, "disagree": 0}, "mean_difference": -1.12, "mean_absolute_difference_as_percent_of_the_mean_size": 10.7, "mean_absolute_difference_in_changes_between_members_as_percent_of_their_mean_size": 16.7}}}, {"quantity": "the wurtzite phase's thickness coupling kt², in %", "methods_and_checks": ["DFT, for one domain at 0 K, from structures that the learned potential PET-MAD proposed. Each functional has its own relaxations. This quantity wasn't checked against measurements in ZnO."], "members": [{"member": "n = 0 (Zn48O48)", "r²SCAN+rVV10": 14.1, "r²SCAN": 13.2, "PBEsol": 11.5, "LDA": 12.2}, {"member": "n = 4 (Zn44Cd4O48)", "note": "Its own record lists a doubt. In PBEsol the wurtzite phase's gap is under 0.6 eV, where a functional's error in the gap can weigh heavily on the responses.", "r²SCAN+rVV10": 15.5, "r²SCAN": 14.3, "PBEsol": 12.4, "LDA": 13.1}, {"member": "n = 12 (Zn36Cd12O48)", "note": "Its own record lists a doubt. In PBEsol and LDA the wurtzite phase's gap is under 0.6 eV, where a functional's error in the gap can weigh heavily on the responses.", "r²SCAN+rVV10": 18.3, "r²SCAN": 16.8, "PBEsol": 14.2, "LDA": 15.0}], "agreement": {"margin": 0.15, "all methods": {"on_each_member's_sign": {"agree": 3, "disagree": 0}, "on_each_pair's_order": {"agree": 3, "disagree": 0}}, "r²SCAN against r²SCAN+rVV10": {"on_each_member's_sign": {"agree": 3, "disagree": 0}, "on_each_pair's_order": {"agree": 3, "disagree": 0}, "mean_difference": -1.2, "mean_absolute_difference_as_percent_of_the_mean_size": 7.5, "mean_absolute_difference_in_changes_between_members_as_percent_of_their_mean_size": 14.3}, "PBEsol against r²SCAN+rVV10": {"on_each_member's_sign": {"agree": 3, "disagree": 0}, "on_each_pair's_order": {"agree": 3, "disagree": 0}, "mean_difference": -3.27, "mean_absolute_difference_as_percent_of_the_mean_size": 20.5, "mean_absolute_difference_in_changes_between_members_as_percent_of_their_mean_size": 35.7}, "LDA against r²SCAN+rVV10": {"on_each_member's_sign": {"agree": 3, "disagree": 0}, "on_each_pair's_order": {"agree": 3, "disagree": 0}, "mean_difference": -2.53, "mean_absolute_difference_as_percent_of_the_mean_size": 15.9, "mean_absolute_difference_in_changes_between_members_as_percent_of_their_mean_size": 33.3}}}, {"quantity": "the wurtzite phase's C33, in GPa", "methods_and_checks": ["DFT, for one domain at 0 K, from structures that the learned potential PET-MAD proposed. Each functional has its own relaxations. Against measurements, the stiffness of stress-free cells in r²SCAN+rVV10 had errors of −19 to +14% (5 values) in ZnO and its alloys."], "members": [{"member": "n = 0 (Zn48O48)", "r²SCAN+rVV10": 181.0, "r²SCAN": 181.0, "PBEsol": 179.0, "LDA": 197.0}, {"member": "n = 4 (Zn44Cd4O48)", "note": "Its own record lists a doubt. In PBEsol the wurtzite phase's gap is under 0.6 eV, where a functional's error in the gap can weigh heavily on the responses.", "r²SCAN+rVV10": 169.0, "r²SCAN": 169.0, "PBEsol": 167.0, "LDA": 184.0}, {"member": "n = 12 (Zn36Cd12O48)", "note": "Its own record lists a doubt. In PBEsol and LDA the wurtzite phase's gap is under 0.6 eV, where a functional's error in the gap can weigh heavily on the responses.", "r²SCAN+rVV10": 147.0, "r²SCAN": 147.0, "PBEsol": 147.0, "LDA": 161.0}], "agreement": {"margin": 1.5, "all methods": {"on_each_member's_sign": {"agree": 3, "disagree": 0}, "on_each_pair's_order": {"agree": 3, "disagree": 0}}, "r²SCAN against r²SCAN+rVV10": {"on_each_member's_sign": {"agree": 3, "disagree": 0}, "on_each_pair's_order": {"agree": 3, "disagree": 0}, "mean_difference": 0.0, "mean_absolute_difference_as_percent_of_the_mean_size": 0.0, "mean_absolute_difference_in_changes_between_members_as_percent_of_their_mean_size": 0.0}, "PBEsol against r²SCAN+rVV10": {"on_each_member's_sign": {"agree": 3, "disagree": 0}, "on_each_pair's_order": {"agree": 3, "disagree": 0}, "mean_difference": -1.33, "mean_absolute_difference_as_percent_of_the_mean_size": 0.8, "mean_absolute_difference_in_changes_between_members_as_percent_of_their_mean_size": 5.9}, "LDA against r²SCAN+rVV10": {"on_each_member's_sign": {"agree": 3, "disagree": 0}, "on_each_pair's_order": {"agree": 3, "disagree": 0}, "mean_difference": 15.0, "mean_absolute_difference_as_percent_of_the_mean_size": 9.1, "mean_absolute_difference_in_changes_between_members_as_percent_of_their_mean_size": 5.9}}}]}